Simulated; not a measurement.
{"formula": "CsRb2KCl4", "space_group": "P2/m", "property": "effective masses", "method": {"name": "r²SCAN+rVV10 without spin–orbit coupling or phonons, as the bare bands' conductivity masses, averaged over each edge's carriers at 300 K", "program": "The DFT code and BoltzTraP2 26.3.1", "known_error": "We have no test on bands as narrow as its holes', whose masses depend strongly on the functional, and whose real carriers often hop as small polarons, while in our tests the electrons' masses of 12 semiconductors were 8% off HSE06's."}, "notes": ["A carrier's mass is the harmonic mean over directions.", "The distance to the next band is the least at one k-point, among the states within 0.1 eV of the edge.", "The remaining notes are on the crystal's structure and ground state.", "The gap of a halide in r²SCAN+rVV10 is typically 25 to 35% too narrow, by our tests."], "structure": {"cell": {"a": 8.042, "b": 4.643, "c": 8.094, "beta": 109.34}, "sites": [["Cs", "1a", 0, 0, 0], ["Rb", "1e", 0.5, 0.5, 0], ["Rb", "1g", 0.5, 0, 0.5], ["K", "1f", 0, 0.5, 0.5], ["Cl", "2m", 0.247, 0, 0.7363], ["Cl", "2n", 0.2566, 0.5, 0.2663]], "relaxed_in": "r²SCAN+rVV10", "starting_structure": "a calculated one from the Alexandria database"}, "values": {"electron_mass_mₑ": 0.44, "electron_masses_by_direction_mₑ": {"at 8° from the normal to the ab plane": 0.45, "across that direction": 0.44}, "electron_density_of_states_mass_mₑ": 0.43, "effective_density_of_conduction_states_at_300_K_per_cm3": 7.2e+18, "conduction_bottom_at": "Γ", "distance_to_the_next_conduction_band_eV": 0.74, "hole_mass_mₑ": 3.8, "hole_masses_by_direction_mₑ": {"along b": 3.1, "at 4° from [101]": 3.3, "at 3° from [10−1]": 6.4}, "hole_density_of_states_mass_mₑ": 12, "effective_density_of_valence_states_at_300_K_per_cm3": 1e+21, "valence_top_at": "Γ", "distance_to_the_next_valence_band_eV": 0.0}, "ground_state": {"method": "r²SCAN+rVV10", "program": "dft", "energy_above_hull_meV_per_atom": 28, "magnetic_order": "none"}, "run_times": {"this_property": ["r²SCAN+rVV10 single point with band energies, 5 runs (8 atoms, 32 k-points): from 5 s (bands at 265 k-points) to 8 s (bands at 285 k-points) on 16 vCPUs, summing to 35 s.", "BoltzTraP2, band interpolation and Boltzmann transport (8 atoms, 11 bands, 585 irreducible k-points): 9 s on 4 vCPUs (AMD EPYC).", "Together these used 9.9 vCPU-minutes."]}}